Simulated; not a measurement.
{"formula": "UO", "space_group": "R-3m", "property": "relaxed structure and ground state", "method": {"name": "SCAN", "program": "VASP 6.6.1", "in_general": "The crystal is relaxed with density functional theory in VASP, a plane-wave PAW code, using SCAN, a meta-GGA functional, with spin. DFT starts from a learned potential's guess (PET-MAD or PET-OMat) where that lies near the starting structure, and from the starting structure too where the guess goes far. A few collinear magnetic orders are tried wherever a moment survives, and the relaxation keeps the starting symmetry unless such an order lowers it. All this is at 0 K, for perfectly ordered crystals, without zero-point energy, spin–orbit coupling, a Hubbard U or long-range dispersion forces. VASP gives the energies, forces and stresses, and our own optimiser moves the atoms and the cell, with the stress corrected for the finite cutoff.", "caveats": ["The moments on uranium are the spins alone, without the orbital moment, which opposes the spin and is usually as large or larger. The real moments on uranium, and their order, may be quite different, and in many such metals they vanish.", "Spin–orbit coupling, which is left out, splits the 5f bands of uranium, and DFT can miss strong correlation in them, so the real states at the Fermi level may be quite different.", "The ground state's runs didn't search the filling of the open d or f shell, so a state of lower energy, perhaps with a gap, may have been missed.", "In our first four compounds of uranium, SCAN in VASP lay unusually far from r²SCAN, by 0.6 to 0.9 eV per U and 3 to 5% in volume. We haven't checked whether that comes from the functional or from its PAW file, which was made for PBE.", "Rock-salt UO is known only with some C or N in place of O. This is the ideal pure compound."]}, "notes": ["The moments on uranium are the spins alone, without the orbital moment, which opposes the spin and is usually as large or larger. The real moments on uranium, and their order, may be quite different, and in many such metals they vanish.", "Uranium has no stable isotope, so this crystal is radioactive."], "caution": "Some of these results are doubtful; see the notes after them.", "structure": {"cell": {"a": 3.23, "c": 18.63}, "sites": [["U", "6c", 0, 0, 0.2495], ["O", "3a", 0, 0, 0], ["O", "3b", 0, 0, 0.5]], "relaxed_in": "SCAN", "starting_structure": "a calculated one from the Materials Project", "before_relaxation": {"space_group": "Fm-3m", "cell": {"a": 4.863}, "sites": [["U", "4a", 0, 0, 0], ["O", "4b", 0.5, 0.5, 0.5]]}}, "values": {"volume_Å3_per_atom": 14.03, "density_g_per_cm3": 15.04, "formation_energy_eV_per_atom": -2.22, "band_gap_eV": 0.0, "magnetic_order": "antiferromagnetic", "net_spin_moment_μB_per_formula_unit": 0.0, "largest_atomic_spin_moment_μB": 1.58}, "notes_on_the_results": {"notes": ["Relaxed UO: space group R-3m, 4 atoms in the primitive cell, 14.03 Å³ per atom, 15.04 g/cm³", "The crystal began in space group Fm-3m with 2 atoms in the primitive cell, and lost some of that symmetry.", "Neighbours: U has 6 O (3 at 2.42 and 3 at 2.43 Å) and 6 U at 3.23 Å [UO₆ octahedron, angles 83 to 97°]. O1 has 6 U at 2.43 Å. O2 has 6 U at 2.42 Å.", "Formation energy: −2.220 eV per atom, from α-U (space group Cmcm) and O₂ molecules.", "Magnetism: antiferromagnetic, with no net moment. Spins are parallel out to 3.61 Å, and opposed in all of the U–U pairs at 3.64 Å and in none at 4.84 Å. The spins form (001) layers 3.1 Å apart, two up and two down. In the usual cubic axes of the undistorted crystal, they are (111) layers. The pairs that O bridges at over 140° are U–O–U at 4.84 Å (180°), all parallel; and U–O–U at 4.87 Å (180°), all opposed. The moments within atomic spheres, whose radii are about 0.4 of each atom's shortest bond and so grow with it, are U ±1.58, O2 ±0.04 μB.", "This is the lowest state found from 15 collinear starts. On the structure to which parallel spins first relaxed, rougher runs with fewer k-points give the states these energies in meV per U, by the share of U–U pairs that are opposed: parallel, 0; this order (1/4 at 3.41 Å and half at 4.82 Å), +48; 1/3 at 3.41 Å and 1/3 at 4.82 Å, +58; half at 3.41 Å and all at 4.82 Å, +74. With each relaxed and with the full k-points, this state lies 4.9 meV per U below parallel spins. The list leaves out further states, from +129 up.", "This order ends lower than in the list, after a relaxation that strains the crystal by up to 11.0%.", "Parallel spins gain 25 meV per U on leaving the crystal's symmetry, under which the electrons share a degenerate level's orbitals equally. That comes from filling some of those orbitals rather than others, together with the distortion, and mostly from the filling if the atoms hardly move. The comparison of the orders allows for it.", "Spin–orbit coupling, which is left out here, splits an f shell's levels by itself, so the real crystal may have no such gain and no such distortion.", "Band gap (SCAN): none, so it is a metal. The density of states at the Fermi level, averaged over about 0.1 eV, is 0.89 per eV per atom. Spin–orbit coupling, which is left out, splits the 5f bands of uranium, and DFT can miss strong correlation in them, so the real states at the Fermi level may be quite different."]}, "run_times": {"this_calculation": ["The learned potential PET-OMat, first guess at the structure, which DFT may not use (2 atoms): 12 s on 4 vCPUs (AMD EPYC).", "VASP, SCAN single point, 18 runs (light settings): from 21 s (2 atoms, 8×8×8 k-mesh) to 4.0 min (8 atoms, 128 k-points, spin-polarised) on 4 vCPUs (AMD EPYC), summing to 31 min.", "VASP, SCAN single point, 2 runs (8 atoms, 1,024 k-points, spin-polarised): 5.4 to 8.2 min each on 16 vCPUs (AMD EPYC).", "The learned potential PET-OMat, finite-difference Hessian to precondition DFT's relaxation, 10 runs: from 9 s (2 atoms) to 16 s (8 atoms) on 4 vCPUs (AMD EPYC), summing to 1.9 min.", "VASP, SCAN relaxation, 2 runs (2 atoms, spin-polarised, 3 steps): 2.9 min (12×12×12 k-mesh) and 3.4 min (16×16×16 k-mesh) on 4 vCPUs.", "VASP, SCAN relaxation, 8 runs (spin-polarised): from 2.5 min (4 atoms, 432 k-points, 3 steps) to 14 min (8 atoms, 1,024 k-points, 4 steps) on 16 vCPUs, summing to 61 min.", "VASP, SCAN single point with band energies (8 atoms, 1,024 k-points, bands at 111 k-points, spin-polarised): 12 min on 16 vCPUs (AMD EPYC).", "Together these used 26 vCPU-hours."]}}